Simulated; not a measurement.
{"reaction": "[Cu(H₂O)₆]²⁺ + C₆H₄N₃⁻ ⇌ [Cu(C₆H₄N₃)(H₂O)₄]⁺ + 2 H₂O", "what": "Binding of C₆H₄N₃⁻, to give Cu(II) with 1 × benzotriazole, at a net charge of +1", "ligand": {"name": "benzotriazole", "as_a_neutral_molecule": "C₆H₅N₃", "SMILES_without_its_movable_protons,_and_with_its_donors_numbered": "c12ccccc1[n-:1][n:2][n:3]2"}, "about": "An equilibrium in water at 25 °C and infinite dilution, of the sort that decides what wet etches, cleans and polishes dissolve and keep in solution. A complex here has one central atom, and is given in its lowest form found, with whatever number of bound waters that has. Ions and ligands are crossed to fill series, so many of these species would really precipitate, polymerise or react further, or form too slowly to be seen, and none of that is considered.", "series": ["Binding of C₆H₄N₃⁻, to give M(II) with 1 × benzotriazole, at a net charge of +1", "Binding of L, with a charge of −1, to give Cu(II) with 1 × L, at a net charge of +1", "Binding of C₆H₄N₃⁻, to give Cu(II) with n × benzotriazole, at a net charge of +2 − n"], "method": {"solvent": "There are two models of the water, both inside a continuum. The fuller one gives each solute 12 explicit outer waters, beyond any that are bound to its centre. The other has no outer waters. The continuum has no hydrogen bonds, and hydrates small or highly charged ions too weakly, so without outer waters a reaction that neutralises charge is often too favourable by many powers of ten.", "structures": "The learned potential OrbMol-v2, with a cheap continuum and corrections from DFT, searched the number of bound waters, the donors, the protons' places, the shape and the conformation. The lowest forms were then relaxed in B3LYP-D4 by PySCF, in C-PCM water with SMD's radii, with def2-SVP on H to F, def2-TZVP on heavier atoms (less the main groups' f functions), and diffuse functions on N, chalcogens and halogens. They were ranked by their free energy in ωB97M-V, the main method, less 8 kJ/mol for each bound water, which is our estimate of its gain from outer waters. The lowest was given outer waters, as were any close second and any likely form with one or two more bound waters, which may last only among outer ones. The lowest of those was then taken, by that method and the potential's vibrations, or by DFT's own where those were in doubt. It's used in every method. The model with no outer waters uses the form from which that cluster was begun, which needn't be its own lowest. Except under its clusters, a species is described below as it is with no outer waters.", "outer_waters": "The learned potential searched about 250 arrangements of the outer waters on that form, and B3LYP-D4 relaxed the whole of the likeliest cluster in which the solute keeps its protons and ligands. Its vibrations are from one-sided differences of DFT's forces, less the potential's estimate of their anharmonic error. A solute X has the chemical potential of X(H₂O)₁₂, less that of (H₂O)₁₂ at a twelfth of the liquid's concentration. One minimum so stands for the liquid's many arrangements. Bound waters may come off as it relaxes, which leaves more than 12 outer ones, and those further ones are subtracted at water's own chemical potential. The solute's conformation isn't searched again among the waters, so it may keep an inner hydrogen bond that they would really open. A free ligand, or an ion with only water's ligands, usually has the mean of two or three independent searches. Any CCSD(T) value with outer waters is ωB97M-V's, plus what CCSD(T) changes in the reaction without them, in which each proton is for this counted as H₃O⁺ less H₂O. There is none if a species has another form among the waters.", "free_energies": "All methods share the terms for nuclear motion: a rigid rotor with B3LYP-D4's unscaled harmonic vibrations, from differences of its forces, with Grimme's free-rotor entropy for modes under about 100 cm⁻¹. Small imaginary wavenumbers, which waters' nearly free turns often give, count as real. The terms include the spin's multiplicity and the symmetry number, which for a complex and its clusters is that of its donors on the nearest ideal polyhedron, halved if it's chiral and its ligand isn't. A linear complex has the whole molecule's, if that is larger. Other forms, conformers and orbital degeneracy aren't counted. Solutes are at 1 mol/L, and water is the pure liquid.", "energies": "Final energies are single points by PySCF, in the def2-TZVPD basis with density fitting, in SMD's continuum of water at 25 °C, with SMD18's radii for Br and I and at least 2 Å for each metal. Elements past Kr have def2's scalar-relativistic core potentials, and there is no other relativity, no spin–orbit coupling and no counterpoise correction. The second continuum is C-PCM, with 1.2 times the van der Waals radii (1.32 Å for H, and at least 2.4 Å for metals) and no surface tensions. The values in a vacuum are on the same structures. There most ions with two or more negative charges don't bind their last electrons, which only the basis holds in. Open shells are unrestricted. Several fillings of the centre's open shell were tried where its levels lie close.", "water": "With outer waters, a water molecule's chemical potential is the step from (H₂O)₁₂ to (H₂O)₁₃, by the means of about 16 searches of each. Without them, it's that of one molecule in the continuum, at 55.34 mol/L.", "properties": "Charges, spins and Wiberg's bond orders are of ωB97M-V's orbitals in SMD, in intrinsic atomic orbitals that are built on the free atoms' Hartree–Fock orbitals. The frontier levels are that calculation's too, where the lowest empty one is often a diffuse state, and the dipole is about the centre of mass.", "tests": "Of 464 species that were searched again with twice the starts, 13 came out over 14 kJ/mol lower with outer waters, which is 2.5 powers of ten in a constant, and 13 as much higher. The largest fall was 25 kJ/mol. Of 925 searches of outer waters on ions that had several, 1 ended over 25 kJ/mol above their middle one, or the lower of two. Such a stray is left out, but wouldn't be noticed in a complex with a ligand, which nearly always has only one. In 189 reactions with no outer waters, ωB97M-V/def2-QZVPPD was 2.9 kJ/mol from the main method on average (4.2% of their free energies' mean size). In 189 reactions with no outer waters, ωB97M-V by Psi4 was 0.9 kJ/mol from the main method on average (1.3% of their free energies' mean size).", "runs": "The runs below include those on rival forms, whose warnings needn't apply to the forms that are used."}, "results": [{"model": "with 12 outer waters", "equation": "[Cu(H₂O)₆]²⁺ + C₆H₄N₃⁻ ⇌ [Cu(C₆H₄N₃)(H₂O)₄]⁺ + 2 H₂O", "known_error": "Against 553 binding constants that were measured, or follow from measured constants, ωB97M-V's values with 12 outer waters were 2.5 powers of ten off on average (50% of their mean size), with a mean error of +1.8. The other methods' average misses were: PBE0-D3(BJ) 3.3, r²SCAN-D4 2.9, CCSD(T) 2.5 (on 131). Between like-charged cases that differ only in the ion or the ligand, the 2741 changes were off by 67% of their measured mean size, and 92% of the 1754 of a power of ten or more had the right sign. Within one oxidation state, the 2708 changes were off by 67% of their measured mean size, and 92% of the 1736 of a power of ten or more had the right sign. The check of ωB97M-V, whose marks were 2 powers of ten, 50% and 85%, was missed. For the 270 with a ligand that we class, like this one, as binding by one donor, the mean error was +0.3, with a standard deviation of 1.9. For the 137 with this case's charges, the mean error was +1.3, with a standard deviation of 2.0. For the 59 with this ion, the mean error was +2.8, with a standard deviation of 2.0. Too few have this ligand to give an error for those.", "scatter": "Independent searches of one solute's outer waters scatter by about 6 kJ/mol, which here is a standard deviation of about 1.3 in the value.", "log₁₀ K of binding": {"ωB97M-V": 6.2, "PBE0-D3(BJ)": 8.6, "r²SCAN-D4": 7.6}, "agreement": "The 3 methods agree in sign, and span 2.4, or 39% of ωB97M-V's value. They share the structures and the model of the water, whose errors aren't in that spread."}, {"model": "with no outer waters", "equation": "[Cu(H₂O)₆]²⁺ + C₆H₄N₃⁻ ⇌ [Cu(C₆H₄N₃)(H₂O)₄]⁺ + 2 H₂O", "known_error": "Against 553 binding constants that were measured, or follow from measured constants, ωB97M-V's values with no outer waters were 9.3 powers of ten off on average (185% of their mean size), with a mean error of +9.3. The other methods' average misses were: PBE0-D3(BJ) 10.0, r²SCAN-D4 10.1, LC-ωPBE-D3(BJ) 10.4, CCSD(T) 9.1 (on 188). Between like-charged cases that differ only in the ion or the ligand, the 2741 changes were off by 121% of their measured mean size, and 93% of the 1754 of a power of ten or more had the right sign. Within one oxidation state, the 2708 changes were off by 120% of their measured mean size, and 93% of the 1736 of a power of ten or more had the right sign. The check of ωB97M-V, whose marks were 2 powers of ten, 50% and 85%, was missed. For the 270 with a ligand that we class, like this one, as binding by one donor, the mean error was +6.9, with a standard deviation of 5.1. For the 137 with this case's charges, the mean error was +7.7, with a standard deviation of 4.2. For the 59 with this ion, the mean error was +9.6, with a standard deviation of 5.4. Too few have this ligand to give an error for those.", "log₁₀ K of binding": {"ωB97M-V": 11.1, "PBE0-D3(BJ)": 13.3, "r²SCAN-D4": 13.4, "LC-ωPBE-D3(BJ)": 14.4}, "agreement": "The 4 methods agree in sign, and span 3.3, or 30% of ωB97M-V's value. They share the structures and the model of the water, whose errors aren't in that spread.", "in_another_continuum": {"ωB97M-V in C-PCM": 12.9}}], "free_energy's_parts_kJ_per_mol": {"ωB97M-V energy in a vacuum": -835.1, "ωB97M-V SMD solvation": 774.3, "B3LYP-D4 nuclear motion, with spin and symmetry": -2.6, "total with no outer waters": -63.4, "ωB97M-V change to the model with outer waters": 27.9, "total with 12 outer waters": -35.5}, "species": [{"species": "[Cu(H₂O)₆]²⁺", "spin": "doublet", "spins_tried": ["doublet"], "ωB97M-V_⟨S²⟩": 0.751, "coordination_number": 6, "shape": "octahedral", "bonds_to_the_centre": [{"donor": "H₂O", "B3LYP-D4_lengths_Å": [2.022, 2.025, 2.027, 2.028, 2.302, 2.309], "ωB97M-V_bond_orders": [0.18, 0.18, 0.18, 0.18, 0.07, 0.07]}], "ωB97M-V_charges_e": {"Cu": 1.49, "H₂O, on average": 0.09}, "ωB97M-V_spin_on_the_centre": 0.81, "most_positive_proton": {"on": "O", "ωB97M-V_charge_e": 0.442, "B3LYP-D4_bond_length_Å": 0.973}, "ωB97M-V_levels_eV": {"highest filled": -11.1, "lowest empty": -1.126}, "ωB97M-V_dipole_D": 3.8, "ωB97M-V_SMD_solvation_energy_kJ_per_mol": -919.8, "B3LYP-D4_zero_point_energy_kJ_per_mol": 385.2, "B3LYP-D4_symmetric_stretch_of_the_bonds_to_the_centre_cm⁻¹": 373, "symmetry_number": 24, "searched": {"relaxations by the learned potential": 264, "constitutions ranked by DFT": 8, "forms that DFT began to relax": 6}, "other_forms": [{"form": "[Cu(H₂O)₅]²⁺", "spin": "doublet", "shape": "square pyramidal", "donors": {"H₂O": 5}, "free_energy_above_it_with_no_outer_waters_kJ_per_mol": {"ωB97M-V": 5.5, "PBE0-D3(BJ)": 2.9, "r²SCAN-D4": 5.8, "LC-ωPBE-D3(BJ)": -0.2}}, {"form": "[Cu(H₂O)₄]²⁺", "spin": "doublet", "shape": "square planar", "donors": {"H₂O": 4}, "free_energy_above_it_with_no_outer_waters_kJ_per_mol": {"ωB97M-V": 33.1, "PBE0-D3(BJ)": 29.0, "r²SCAN-D4": 35.6, "LC-ωPBE-D3(BJ)": 23.6}}], "its_clusters_with_outer_waters": [{"hydrogen_bonds_given_to_the_outer_waters": 12, "hydrogen_bonds_taken_from_them": 5, "ωB97M-V_charge_on_them_e": 0.58, "B3LYP-D4_bonds_to_the_centre_Å": {"H₂O": [2.018, 2.023, 2.03, 2.035, 2.403, 2.435]}, "ωB97M-V_chemical_potential_less_that_with_no_outer_waters_kJ_per_mol": -25.5}, {"hydrogen_bonds_given_to_the_outer_waters": 12, "hydrogen_bonds_taken_from_them": 4, "ωB97M-V_charge_on_them_e": 0.6, "B3LYP-D4_bonds_to_the_centre_Å": {"H₂O": [1.963, 1.994, 2.066, 2.082, 2.33, 2.508]}, "ωB97M-V_chemical_potential_less_that_with_no_outer_waters_kJ_per_mol": -27.8}, {"hydrogen_bonds_given_to_the_outer_waters": 12, "hydrogen_bonds_taken_from_them": 4, "ωB97M-V_charge_on_them_e": 0.62, "B3LYP-D4_bonds_to_the_centre_Å": {"H₂O": [2.004, 2.019, 2.022, 2.033, 2.425, 2.428]}, "ωB97M-V_chemical_potential_less_that_with_no_outer_waters_kJ_per_mol": -25.9}]}, {"species": "C₆H₄N₃⁻", "spin": "singlet", "ωB97M-V_most_negative_donor's_charge_e": -0.39, "ωB97M-V_levels_eV": {"highest filled": -8.042, "lowest empty": 1.337}, "ωB97M-V_dipole_D": 9.48, "ωB97M-V_SMD_solvation_energy_kJ_per_mol": -246.2, "B3LYP-D4_zero_point_energy_kJ_per_mol": 244.1, "symmetry_number": 2, "searched": {"relaxations by the learned potential": 176, "constitutions ranked by DFT": 1, "forms that DFT began to relax": 2}, "its_clusters_with_outer_waters": [{"hydrogen_bonds_given_to_the_outer_waters": 0, "hydrogen_bonds_taken_from_them": 5, "ωB97M-V_charge_on_them_e": -0.36, "ωB97M-V_chemical_potential_less_that_with_no_outer_waters_kJ_per_mol": -1.6}, {"hydrogen_bonds_given_to_the_outer_waters": 0, "hydrogen_bonds_taken_from_them": 5, "ωB97M-V_charge_on_them_e": -0.35, "ωB97M-V_chemical_potential_less_that_with_no_outer_waters_kJ_per_mol": -9.4}, {"hydrogen_bonds_given_to_the_outer_waters": 0, "hydrogen_bonds_taken_from_them": 4, "ωB97M-V_charge_on_them_e": -0.36, "ωB97M-V_chemical_potential_less_that_with_no_outer_waters_kJ_per_mol": -2.5}]}, {"species": "[Cu(C₆H₄N₃)(H₂O)₄]⁺", "spin": "doublet", "spins_tried": ["doublet"], "ωB97M-V_⟨S²⟩": 0.752, "coordination_number": 5, "shape": "square pyramidal", "opposite_each_other": ["H₂O and H₂O", "H₂O and ring N (like atom 2) of C₆H₄N₃"], "bonds_to_the_centre": [{"donor": "ring N (like atom 2) of C₆H₄N₃", "B3LYP-D4_lengths_Å": [1.948], "ωB97M-V_bond_orders": [0.29]}, {"donor": "H₂O", "B3LYP-D4_lengths_Å": [2.002, 2.038, 2.039, 2.257], "ωB97M-V_bond_orders": [0.17, 0.18, 0.18, 0.07]}], "ωB97M-V_charges_e": {"Cu": 1.43, "C₆H₄N₃": -0.69, "H₂O, on average": 0.06}, "ωB97M-V_spin_on_the_centre": 0.74, "most_positive_proton": {"on": "O", "ωB97M-V_charge_e": 0.445, "B3LYP-D4_bond_length_Å": 0.972}, "ωB97M-V_levels_eV": {"highest filled": -8.672, "lowest empty": -0.943}, "ωB97M-V_dipole_D": 16.52, "ωB97M-V_SMD_solvation_energy_kJ_per_mol": -330.1, "B3LYP-D4_zero_point_energy_kJ_per_mol": 512.9, "symmetry_number": 1, "searched": {"relaxations by the learned potential": 660, "constitutions ranked by DFT": 72, "forms that DFT began to relax": 13}, "other_forms": [{"form": "[Cu(C₆H₄N₃)(H₂O)₅]⁺", "spin": "doublet", "shape": "octahedral", "donors": {"ring N (like atom 2) of C₆H₄N₃": 1, "H₂O": 5}, "free_energy_above_it_with_no_outer_waters_kJ_per_mol": {"ωB97M-V": 0.8, "PBE0-D3(BJ)": 4.0, "r²SCAN-D4": 1.0, "LC-ωPBE-D3(BJ)": 6.8}}, {"form": "[Cu(C₆H₄N₃)(H₂O)₄]⁺", "spin": "doublet", "shape": "square pyramidal", "donors": {"ring N (like atom 1) of C₆H₄N₃": 1, "H₂O": 4}, "free_energy_above_it_with_no_outer_waters_kJ_per_mol": {"ωB97M-V": 1.6, "PBE0-D3(BJ)": 4.1, "r²SCAN-D4": 6.2, "LC-ωPBE-D3(BJ)": 2.5}}], "B3LYP-D4_harmonic_wavenumbers_cm⁻¹": "39 46 66 76 86 92 97 118 145 171 189 216 221 227 260 266 314 339 343 350 388 395 448 456 469 498 574 585 600 618 641 681 702 771 796 811 853 867 881 922 984 1005 1021 1043 1130 1144 1256 1260 1284 1329 1350 1430 1476 1529 1571 1573 1577 1589 1614 1672 3183 3193 3204 3208 3400 3410 3737 3758 3774 3778 3808 3835", "B3LYP-D4_atoms_Å": "Cu 0.000 0.000 0.000; C -3.122 2.204 -1.241; C -4.149 3.174 -1.204; C -4.945 3.282 -2.330; C -4.746 2.458 -3.478; C -3.745 1.505 -3.530; C -2.922 1.382 -2.387; N -1.870 0.563 -2.117; N -1.484 0.888 -0.897; N -2.183 1.850 -0.323; H -4.303 3.803 -0.326; H -5.752 4.019 -2.350; H -5.408 2.589 -4.338; H -3.592 0.874 -4.408; O -1.158 -1.689 0.951; O 1.752 -0.616 0.747; O 0.371 -0.945 -1.767; O -0.201 1.386 1.482; H -0.830 -1.957 1.824; H -2.089 -1.456 1.096; H 1.825 -0.554 1.715; H 1.996 -1.530 0.522; H 0.351 -1.914 -1.706; H -0.414 -0.683 -2.310; H -0.362 1.006 2.361; H -1.035 1.849 1.218", "forms_compared_with_outer_waters": {"about": "Each is from its own search, and as DFT left it. Their free energies are by ωB97M-V and the learned potential's vibrations, and are unsure by about 10 kJ/mol. ", "forms": [{"form": "[Cu(C₆H₄N₃)(H₂O)₄]⁺", "spin": "doublet", "shape": "square pyramidal", "donors": {"ring N (like atom 2) of C₆H₄N₃": 1, "H₂O": 4}, "free_energy_kJ_per_mol": 0}, {"form": "[Cu(C₆H₄N₃)(H₂O)₅]⁺", "spin": "doublet", "shape": "octahedral", "donors": {"ring N (like atom 2) of C₆H₄N₃": 1, "H₂O": 5}, "free_energy_kJ_per_mol": 5}]}, "its_clusters_with_outer_waters": [{"hydrogen_bonds_given_to_the_outer_waters": 6, "hydrogen_bonds_taken_from_them": 4, "ωB97M-V_charge_on_them_e": 0.3, "B3LYP-D4_bonds_to_the_centre_Å": {"ring N (like atom 2) of C₆H₄N₃": [1.972], "H₂O": [1.981, 2.032, 2.044, 2.266]}, "ωB97M-V_chemical_potential_less_that_with_no_outer_waters_kJ_per_mol": -21.1}], "the_first_cluster's_B3LYP-D4_atoms_Å": "Cu 0.000 0.000 0.000; C -3.206 2.193 -1.161; C -4.256 3.135 -1.095; C -5.042 3.273 -2.226; C -4.809 2.504 -3.405; C -3.786 1.576 -3.482; C -2.976 1.423 -2.334; N -1.913 0.612 -2.082; N -1.544 0.887 -0.847; N -2.272 1.817 -0.245; H -4.433 3.725 -0.193; H -5.866 3.991 -2.224; H -5.462 2.658 -4.267; H -3.608 0.987 -4.384; O -1.263 -1.273 1.386; O 1.783 -0.660 0.556; O 0.180 -1.090 -1.705; O 0.120 1.578 1.294; H -0.775 -1.581 2.190; H -1.954 -0.656 1.733; H 2.172 -0.315 1.408; H 1.929 -1.647 0.509; H 0.069 -2.073 -1.581; H -0.582 -0.777 -2.245; H 0.153 1.289 2.258; H -0.704 2.086 1.171; O 2.908 0.511 2.687; H 2.103 0.671 3.235; H 3.044 1.346 2.183; O 4.368 -1.599 3.631; H 3.959 -0.774 3.277; H 5.141 -1.760 3.069; O 0.033 -1.971 3.668; H -0.490 -2.467 4.316; H 0.873 -2.494 3.525; O 3.407 0.889 -1.138; H 2.851 0.235 -0.660; H 2.946 1.042 -1.977; O 0.419 0.730 3.763; H 0.016 1.196 4.533; H 0.211 -0.231 3.850; O -0.078 -3.705 -1.195; H -0.948 -3.751 -0.709; H -0.121 -4.355 -1.912; O -3.021 0.649 2.238; H -3.965 0.432 2.188; H -2.845 1.205 1.443; O 2.739 2.682 0.929; H 3.032 2.179 0.136; H 1.785 2.472 0.992; O 2.268 -3.341 3.153; H 3.050 -2.761 3.322; H 2.221 -3.419 2.176; O 2.103 -3.299 0.367; H 1.335 -3.570 -0.197; H 2.898 -3.561 -0.122; O -2.310 -3.512 0.267; H -3.090 -3.275 -0.257; H -2.011 -2.665 0.689; O -0.705 2.041 5.896; H -0.121 2.720 6.268; H -1.510 2.523 5.647"}], "run_times": ["a search by a learned potential (OrbMol-v2, with a cheap continuum), with single points by B3LYP-D4 in C-PCM water in PySCF, 3 runs (3 to 19 atoms): 18 to 197 s each on 8 vCPUs (AMD EPYC).", "relaxation of the likeliest forms by B3LYP-D4 in C-PCM water, in PySCF (19 atoms): 597 s on 8 vCPUs (AMD EPYC).", "a search by a learned potential (OrbMol-v2, with a cheap continuum), with single points and forces by B3LYP-D4 in C-PCM water in PySCF (19 atoms): 230 s on 8 vCPUs (AMD EPYC).", "relaxation of the likeliest forms by B3LYP-D4 in C-PCM water, in PySCF, 2 runs (3 to 13 atoms): 17 to 59 s each on 4 vCPUs (AMD EPYC).", "vibrations by B3LYP-D4 in C-PCM water, in PySCF, 2 runs (3 to 13 atoms): 5 to 371 s each on 4 vCPUs (AMD EPYC).", "def2-TZVPD single points in PySCF, in four functionals in SMD water, and in ωB97M-V also in C-PCM and a vacuum, 8 runs (3 to 23 atoms): 11 to 1,517 s each on 4 vCPUs (AMD EPYC).", "vibrations by B3LYP-D4 in C-PCM water, in PySCF, 5 runs (13 to 26 atoms): 98 to 1,266 s each on 16 vCPUs (AMD EPYC, Intel Xeon).", "a search of outer waters by a learned potential (OrbMol-v2, with a cheap continuum), 8 runs (49 to 65 atoms): 794 to 2,138 s each on 32 vCPUs (AMD EPYC).", "relaxation with outer waters by B3LYP-D4 in C-PCM water, in PySCF, 6 runs (49 to 55 atoms): 421 to 1,263 s each on 16 vCPUs (AMD EPYC).", "vibrations with outer waters by B3LYP-D4 in C-PCM water, in PySCF, 20 runs (49 to 62 atoms): 1,008 to 2,578 s each on 32 vCPUs (AMD EPYC, Intel Xeon).", "def2-TZVPD single points in PySCF, in three functionals in SMD water, 6 runs (49 to 55 atoms): 663 to 1,498 s each on 16 vCPUs (AMD EPYC).", "a search by a learned potential (OrbMol-v2, with a cheap continuum), with single points by B3LYP-D4 in C-PCM water in PySCF (29 atoms): 861 s on 16 vCPUs (AMD EPYC).", "relaxation of the likeliest forms by B3LYP-D4 in C-PCM water, in PySCF, 3 runs (26 to 29 atoms): 289 to 1,364 s each on 16 vCPUs (AMD EPYC).", "a search by a learned potential (OrbMol-v2, with a cheap continuum), with single points and forces by B3LYP-D4 in C-PCM water in PySCF, 2 runs (29 atoms): 1,153 to 1,199 s each on 16 vCPUs (AMD EPYC).", "def2-TZVPD single points in PySCF, in four functionals in SMD water, and in ωB97M-V also in C-PCM and a vacuum, 6 runs (26 to 29 atoms): 954 to 1,232 s each on 8 vCPUs (AMD EPYC, Intel Xeon).", "vibrations by B3LYP-D4 in C-PCM water, in PySCF (29 atoms): 884 s on 32 vCPUs (AMD EPYC).", "relaxation with outer waters by B3LYP-D4 in C-PCM water, in PySCF, 2 runs (62 to 65 atoms): 1,401 to 1,868 s each on 32 vCPUs (AMD EPYC).", "def2-TZVPD single points in PySCF, in three functionals in SMD water, 2 runs (62 to 65 atoms): 1,555 to 1,626 s each on 32 vCPUs (AMD EPYC)."]}